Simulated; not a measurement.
{"formula": "LaMgAg4Al2", "space_group": "R-3m", "property": "plasma frequency and Fermi velocity", "method": {"name": "r²SCAN", "program": "The DFT code and BoltzTraP2 26.3.1", "known_error": "In our tests on 28 metals, its plasma frequencies missed the measured ones by 13% in the median and were mostly too high, most of all in the magnets Fe and FeSn, at 1.7 and 2.6 times the measured."}, "notes": ["BoltzTraP2 interpolated the bands from 396 irreducible k-points. The sums over the Fermi surface are at 300 K, without spin–orbit coupling. The plasma frequency is Drude's, unscreened. All electrons are taken to have one mean free path λ, which isn't calculated. Correlations that make electrons heavier are left out."], "values": {"plasma_frequency_eV": 5.14, "rms_fermi_velocity_1e5_m_per_s": 6.48, "resistivity_times_mean_free_path_1e-16_ohm_m2": 13.1, "lowest_plasma_frequency_eV": 4.11, "highest_plasma_frequency_eV": 5.58, "resistivity_times_mean_free_path_along_best_axis_1e-16_ohm_m2": 11.9, "resistivity_times_mean_free_path_along_worst_axis_1e-16_ohm_m2": 16.7}, "structure": {"cell": {"a": 4.519, "c": 27.17}, "sites": [["La", "3a", 0, 0, 0], ["Mg", "3b", 0, 0, 0.5], ["Ag", "6c", 0, 0, 0.1319], ["Ag", "6c", 0, 0, 0.4024], ["Al", "6c", 0, 0, 0.2419]], "relaxed_in": "r²SCAN", "starting_structure": "a calculated one from the Alexandria database"}, "ground_state": {"method": "r²SCAN", "program": "dft", "energy_above_hull_meV_per_atom": 98, "magnetic_order": "none"}, "notes_on_the_results": {"notes": ["The plasma frequency is 5.58 eV in the ab plane and 4.11 along c, with a root mean square of 5.14. On their own k-mesh, these sums have 0.48 states per eV and atom at the Fermi level.", "The resistivity times λ is 11.9 × 10⁻¹⁶ Ω m² in the ab plane and 16.7 along c, with a harmonic mean of 13.1."]}, "run_times": {"this_property": ["r²SCAN single point with band energies (8 atoms, 338 k-points, bands at 58 k-points): 18 s on 4 vCPUs (Intel Xeon).", "r²SCAN single point with band energies, 4 runs (8 atoms, 338 k-points): from 7 s (bands at 144 k-points) to 15 s (bands at 320 k-points) on 16 vCPUs, summing to 44 s.", "BoltzTraP2, band interpolation and Boltzmann transport, 3 runs (8 atoms, 6 bands): from 10 s (58 irreducible k-points) to 10 s (396 irreducible k-points) on 4 vCPUs (Intel Xeon), summing to 30 s.", "Together these used 15 vCPU-minutes."]}}